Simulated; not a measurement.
{"formula": "Y2IrO6", "space_group": "P4_2/mnm", "property": "electric field gradients and quadrupole couplings", "method": {"name": "r²SCAN", "program": "dft", "known_error": "These runs use the DFT code's usual PAW data, as the ground state did."}, "notes": ["The gradients are for atoms at rest. Vzz is the tensor's principal value of largest size. A coupling is the size of eQVzz/h, for the isotope's tabulated quadrupole moment Q (Stone, IAEA, INDC(NDS)-0833, 2021). A site's number counts its element's sites in the structure's order.", "Spin–orbit coupling is left out, which can move the gradients at and beside Ir. In our tests it moved some heavy elements' by next to nothing, and Bi's in Bi₂Se₃ by over half.", "The gradients are those of the magnetic state, whose order, uneven filling of the orbitals or slight distortion can give a site a gradient or an asymmetry that the structure's symmetry forbids. Where it makes a site's atoms differ, the largest is given. An NQR line leaves out the hyperfine field of that order, which would split it.", "The gradient at Ir depends on how its open d shell is filled, which spin–orbit coupling, left out here, can change. In our tests on four salts of Fe with nearly degenerate d orbitals, the splittings were mostly 1.6 to 3 times too large.", "The remaining notes are on the crystal's structure and ground state.", "With spin–orbit coupling a gap in r²SCAN is usually too narrow, so it needn't be nearer the real one than the gap without.", "The magnetic orders were compared without spin–orbit coupling, which is strong on Ir, and can change which is lowest.", "r²SCAN can choose the wrong magnetic order, or give one to a crystal that really has none."], "caution": "The crystal's structure or ground state is in some doubt; see the notes after the results.", "structure": {"cell": {"a": 4.944, "c": 9.927}, "sites": [["Y", "4e", 0, 0, 0.3318], ["Ir", "2a", 0, 0, 0], ["O", "4f", 0.2755, 0.2755, 0], ["O", "8j", 0.3155, 0.3155, 0.3552]], "relaxed_in": "r²SCAN", "starting_structure": "a calculated one from the Alexandria database"}, "values": {"sites": {"Y": {"Vzz_1e21_V_per_m2": 5.59, "asymmetry": 0.47}, "Ir": {"Vzz_1e21_V_per_m2": -4.82, "asymmetry": 0.1, "Vzz_axis": "at right angles to c (towards a neighbouring O)", "isotope": "191Ir", "quadrupole_coupling_size_MHz": 95.2, "highest_NQR_line_MHz": 47.7}, "O1": {"Vzz_1e21_V_per_m2": 8.08, "asymmetry": 0.05, "isotope": "17O", "quadrupole_coupling_size_MHz": 5.0, "highest_NQR_line_MHz": 1.5}, "O2": {"Vzz_1e21_V_per_m2": 7.83, "asymmetry": 0.14, "isotope": "17O", "quadrupole_coupling_size_MHz": 4.84, "highest_NQR_line_MHz": 1.45}}}, "ground_state": {"method": "r²SCAN", "program": "dft", "energy_above_hull_meV_per_atom": 74, "magnetic_order": "antiferromagnetic"}, "notes_on_the_results": {"notes": ["Among the atoms of Ir, Vzz lies along 2 different directions.", "By Löwdin's projections in the DFT code, Ir's d orbitals hold 6.48 electrons, and dxy + dx²−y² − (dxz + dyz)/2 − dz² is −0.03, with z along the axis of Vzz. These counts move charge from anions to cations, so they compare only between sites with like neighbours, and to about 0.03 electron. A positive imbalance makes Vzz more positive, but uneven p orbitals, which aren't counted, often outweigh it.", "The gradient at Ir is less sure than the known error says.", "The remaining notes are on the crystal's structure and ground state.", "Another structure of this formula, one from Alexandria in space group P2_1/c, lies 36 meV per atom below the crystal.", "The ground state's band edges weren't searched for again with spin–orbit coupling, so its gap with that may be too wide.", "Without a U, the gap in r²SCAN of a compound with moments on an open d shell can be several times too narrow."]}, "run_times": {"this_property": ["r²SCAN single point with electric field gradients (36 atoms, 90 k-points, spin-polarised): 66 s on 4 vCPUs (Intel Xeon).", "r²SCAN single point (36 atoms, 90 k-points, spin-polarised): 30 s on 16 vCPUs (AMD EPYC).", "Together these used 12 vCPU-minutes."]}}